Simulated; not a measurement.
{"material": "amorphous SiO₂/largely crystalline HfO₂ with an oxide layer of 50% La and 50% Li", "family": "dipole layers between amorphous silica and largely crystalline hafnia", "design": {"dopant": "La", "codopant": "Li", "share": 50}, "added_cations_1e14_per_cm2": {"La": 3.63, "Li": 3.63}, "method": "Learned potentials made this structure. NEP89 quenched the two films, and PET-MAD relaxed them, and then, with every mass set to 25 u, melted the middle of the stack at 5000 K, held it at 3200 K for 4.5 ps, cooled it to 1400 K in 9 ps and then to 100 K, and relaxed it. r²SCAN at 500 eV (PAW, Γ point, dipole correction) then relaxed it for up to 12 steps, towards 0.12 eV/Å. Atoms tagged 0 stayed where the potentials put them, and those tagged 2 moved as one body. The undoped stacks' and crystalline oxides' values were calculated beforehand in the DFT code, with the same PAW files. A threshold shift is the vacuum step of a blank, which is the same stack with a layer of HfO₂, less this stack's.", "check_against_measurements": "This method missed its check: for six elements, differences between mean shifts were 0.32 V off, where 0.25 was allowed and predicting no change gives 0.44. That supports a large change's direction, and not its size. The other quantities are unchecked. No measured shift was compared for Li.", "limits": "There is no silicon channel, gate metal or fixed charge, and the layer was put at the interface by hand. The potentials have no explicit long-range electrostatics. PET-MAD's energies favour large dipoles more than r²SCAN's do, so it probably exaggerates differences between layers. The slab's free faces can set its gap. The melt's height is fixed by an assumed volume for each oxide, which the added thickness mostly repeats.", "note": "This is one small glass. Its step scatters from glass to glass by 0.6 to 1.2 V, depending on the layer, so only the mean of many is a prediction. A state's shares are as the DFT code divides it among the atoms, and another division would give other shares.", "zero_of_the_shifts": "The blank only adds HfO₂ to HfO₂, which should shift nothing, yet its vacuum step lies 0.26 ± 0.05 V from that of the stack with no layer, for an unknown cause. So the zero of these shifts is unsure by about that much, and those from the blank were mostly more negative than the measured ones.", "threshold_shift_of_all_cells_V": {"mean": -0.989, "standard_error": 0.079, "cells": 128, "mean_from_the_stack_with_no_layer": -0.724}, "r2SCAN": {"vacuum_step_hafnia_less_silica_eV": -0.13, "slab_gap_eV": 4.0, "highest_filled_state_shares": {"O": 0.95, "Si": 0.0, "Hf": 0.05, "Li": 0.0, "La": 0.0}, "lowest_empty_state_shares": {"O": 0.58, "Si": 0.16, "Hf": 0.03, "Li": 0.04, "La": 0.2}, "threshold_shift_V": -1.363, "largest_force_left_eV_per_angstrom": 0.095, "dopants": {"La": {"effective_coordination_number": 4.89, "oxygen_bond_angstrom": 2.385, "share_of_its_oxygens_on_Si": 0.3, "share_of_its_oxygens_on_Hf": 0.75}, "Li": {"effective_coordination_number": 2.63, "oxygen_bond_angstrom": 1.904, "share_of_its_oxygens_on_Si": 0.82, "share_of_its_oxygens_on_Hf": 0.36}}, "Si_O_Si_bridges": 43, "oxygens_on_one_Si": 10, "O_O_bonds": 0}, "HSE06_on_that_structure": {"vacuum_step_hafnia_less_silica_eV": -0.204, "slab_gap_eV": 5.085}, "structure_from_the_learned_potentials": {"cell_angstrom": [10.5, 10.5, 29.0], "elements": "O Si Si O O Si Si O O Si O O Si O O O O O Si O O O O O O O O O Si O O Si O O O Si Si O O O Si O O O Si O O Si O O Si Si Si O Si O O O O Si O O Si Si Si O Si Si O O O O Hf Hf O Hf Hf O O O Hf Hf O O O O O O O O O O Hf O O O Hf Hf Hf O O O O O O Hf O Hf O O O O O O O O O Hf Hf Hf O O O Hf O O O Hf O O Hf Hf Hf O O Hf O O Hf O O Hf O Hf O Li O Li O Li O O La La O La La O O Li", "tags": "1000101111101001001100001010101011101111000010000101110001101010001001101211121122121222121222211212211122211212112222212111111212112122221111221111111111111111", "positions_angstrom": [[10.165, 0.046, 10.197], [2.773, 7.508, 6.381], [5.548, 6.995, 7.185], [3.584, 1.217, 8.126], [2.66, 2.026, 10.451], [3.217, 6.475, 8.891], [0.114, 5.094, 10.837], [3.322, 3.608, 12.67], [4.326, 10.408, 10.173], [5.707, 10.025, 10.967], [8.426, 2.194, 9.879], [2.497, 7.604, 7.98], [2.155, 2.99, 11.72], [8.548, 8.969, 6.223], [0.393, 4.509, 6.96], [0.006, 8.884, 12.475], [6.854, 7.806, 7.697], [10.115, 5.268, 9.323], [3.93, 1.373, 9.676], [5.222, 8.42, 11.297], [9.142, 8.653, 8.793], [6.147, 5.694, 6.423], [2.276, 0.732, 5.994], [8.913, 0.657, 7.76], [1.456, 4.223, 10.946], [10.33, 0.14, 5.616], [1.169, 1.973, 12.441], [8.212, 4.478, 7.667], [8.64, 2.529, 14.337], [4.796, 1.503, 5.844], [9.447, 4.219, 11.521], [2.027, 4.667, 6.913], [3.114, 6.789, 10.435], [0.519, 6.221, 14.271], [5.204, 2.271, 10.119], [0.05, 9.358, 9.214], [5.633, 3.809, 9.908], [5.914, 0.249, 12.362], [8.408, 6.506, 14.18], [2.531, 8.356, 12.189], [6.69, 4.342, 7.124], [7.545, 0.778, 5.5], [4.416, 7.71, 6.229], [2.776, 3.269, 6.504], [9.611, 5.562, 14.764], [5.593, 3.934, 8.266], [2.401, 5.958, 5.945], [9.656, 5.201, 7.775], [9.346, 6.672, 7.164], [8.23, 2.334, 12.645], [8.824, 0.057, 6.228], [4.497, 4.774, 12.418], [1.013, 8.021, 11.574], [1.007, 8.334, 10.002], [1.202, 10.078, 6.321], [2.55, 5.073, 8.401], [4.798, 6.534, 8.545], [0.348, 6.497, 11.609], [4.63, 4.724, 10.767], [6.364, 1.635, 6.257], [7.024, 4.051, 10.698], [6.475, 1.238, 7.839], [8.269, 3.163, 11.231], [3.366, 1.736, 6.61], [7.773, 1.135, 8.822], [0.888, 9.844, 7.911], [3.872, 7.563, 11.642], [8.456, 7.984, 7.489], [6.737, 3.186, 6.012], [5.668, 4.251, 13.338], [7.077, 10.444, 9.989], [1.851, 8.677, 5.728], [4.548, 3.246, 19.329], [4.538, 2.067, 23.074], [2.788, 2.122, 18.555], [9.747, 5.774, 18.33], [1.048, 8.591, 19.364], [2.787, 0.918, 23.498], [4.487, 4.54, 17.744], [2.76, 4.448, 19.841], [2.785, 9.984, 21.971], [6.29, 9.982, 21.969], [9.48, 1.246, 14.869], [4.538, 3.32, 21.493], [1.075, 4.664, 17.913], [6.29, 8.61, 23.439], [9.788, 8.609, 23.451], [8.049, 8.572, 21.488], [6.707, 9.017, 15.287], [2.785, 6.171, 23.5], [5.858, 1.91, 18.918], [4.538, 0.595, 21.684], [9.785, 4.729, 21.975], [8.037, 5.847, 21.68], [6.289, 0.918, 23.498], [10.193, 1.927, 18.268], [8.217, 8.743, 19.33], [4.537, 7.317, 23.071], [1.086, 3.2, 19.256], [1.029, 8.571, 21.488], [8.04, 3.322, 21.491], [0.942, 7.198, 17.778], [2.751, 7.333, 19.516], [6.156, 4.543, 19.797], [1.037, 0.598, 21.682], [2.784, 4.73, 21.978], [4.536, 5.844, 21.685], [2.87, 0.64, 17.137], [1.29, 1.046, 15.949], [6.289, 3.359, 23.446], [2.748, 9.832, 19.9], [8.04, 0.598, 21.679], [9.422, 3.977, 14.502], [9.892, 4.346, 19.833], [1.036, 3.32, 21.495], [2.783, 8.61, 23.439], [6.287, 6.169, 23.498], [8.04, 2.065, 23.073], [6.287, 4.731, 21.975], [6.3, 5.632, 17.822], [4.538, 8.57, 21.488], [1.122, 9.904, 17.784], [6.316, 9.423, 19.787], [8.107, 7.966, 16.007], [8.072, 4.588, 17.882], [9.824, 9.865, 19.882], [7.792, 7.204, 18.016], [8.039, 7.317, 23.071], [6.388, 6.37, 15.973], [9.783, 3.357, 23.449], [2.842, 5.885, 18.126], [1.137, 7.5, 15.753], [1.034, 7.318, 23.072], [4.064, 9.556, 17.553], [9.784, 6.166, 23.5], [9.788, 9.979, 21.973], [9.787, 0.914, 23.5], [1.035, 5.846, 21.684], [4.394, 8.704, 19.355], [2.33, 8.918, 15.065], [4.917, 7.089, 18.238], [10.095, 0.394, 16.919], [2.787, 3.36, 23.45], [1.036, 2.064, 23.077], [4.212, 6.374, 12.724], [9.638, 7.379, 13.106], [7.24, 2.59, 15.101], [0.752, 1.326, 10.621], [4.012, 1.091, 15.595], [8.698, 10.303, 11.24], [9.773, 7.319, 19.623], [9.627, 6.122, 16.305], [1.031, 0.067, 13.906], [5.43, 1.841, 14.037], [8.526, 9.665, 17.503], [4.62, 8.167, 15.712], [7.938, 2.673, 19.197], [10.02, 8.863, 15.517], [2.921, 6.523, 16.225], [6.757, 5.392, 14.397]]}, "structure_after_r2SCAN": {"cell_angstrom": [10.5, 10.5, 29.0], "elements": "O Si Si O O Si Si O O Si O O Si O O O O O Si O O O O O O O O O Si O O Si O O O Si Si O O O Si O O O Si O O Si O O Si Si Si O Si O O O O Si O O Si Si Si O Si Si O O O O Hf Hf O Hf Hf O O O Hf Hf O O O O O O O O O O Hf O O O Hf Hf Hf O O O O O O Hf O Hf O O O O O O O O O Hf Hf Hf O O O Hf O O O Hf O O Hf Hf Hf O O Hf O O Hf O O Hf O Hf O Li O Li O Li O O La La O La La O O Li", "tags": "1000101111101001001100001010101011101111000010000101110001101010001001101211121122121222121222211212211122211212112222212111111212112122221111221111111111111111", "positions_angstrom": [[10.157, 0.052, 10.189], [2.773, 7.508, 6.381], [5.548, 6.995, 7.185], [3.584, 1.217, 8.126], [2.7, 1.963, 10.477], [3.217, 6.475, 8.891], [0.107, 5.055, 10.83], [3.209, 3.64, 12.661], [4.351, 10.354, 10.109], [5.713, 10.007, 10.949], [8.453, 2.256, 9.765], [2.497, 7.604, 7.98], [2.115, 2.945, 11.695], [8.548, 8.969, 6.223], [0.393, 4.509, 6.96], [0.054, 8.837, 12.513], [6.854, 7.806, 7.697], [10.115, 5.268, 9.323], [3.954, 1.337, 9.67], [5.246, 8.391, 11.287], [9.142, 8.653, 8.793], [6.147, 5.694, 6.423], [2.276, 0.732, 5.994], [8.913, 0.657, 7.76], [1.391, 4.095, 10.836], [10.33, 0.14, 5.616], [1.154, 1.905, 12.407], [8.212, 4.478, 7.667], [8.623, 2.172, 14.133], [4.796, 1.503, 5.844], [9.412, 4.218, 11.516], [2.027, 4.667, 6.913], [3.128, 6.771, 10.436], [0.424, 5.948, 14.232], [5.228, 2.233, 10.098], [0.05, 9.358, 9.214], [5.629, 3.777, 9.901], [5.794, 0.253, 12.346], [8.323, 6.179, 13.986], [2.56, 8.329, 12.188], [6.69, 4.342, 7.124], [7.545, 0.778, 5.5], [4.416, 7.71, 6.229], [2.776, 3.269, 6.504], [9.515, 5.222, 14.577], [5.593, 3.934, 8.266], [2.401, 5.958, 5.945], [9.656, 5.201, 7.775], [9.346, 6.672, 7.164], [8.277, 2.109, 12.428], [8.824, 0.057, 6.228], [4.454, 4.699, 12.372], [1.018, 7.963, 11.584], [1.001, 8.341, 10.02], [1.202, 10.078, 6.321], [2.55, 5.073, 8.401], [4.798, 6.534, 8.545], [0.465, 6.422, 11.588], [4.581, 4.67, 10.727], [6.364, 1.635, 6.257], [7.012, 4.036, 10.686], [6.475, 1.238, 7.839], [8.276, 3.137, 11.157], [3.366, 1.736, 6.61], [7.773, 1.135, 8.822], [0.888, 9.844, 7.911], [3.9, 7.536, 11.634], [8.456, 7.984, 7.489], [6.737, 3.186, 6.012], [5.61, 4.049, 13.219], [7.085, 10.486, 10.008], [1.851, 8.677, 5.728], [4.294, 2.586, 19.098], [4.29, 1.353, 22.87], [2.547, 1.431, 18.354], [9.519, 5.097, 18.137], [0.798, 7.901, 19.192], [2.539, 0.205, 23.294], [4.239, 3.883, 17.501], [2.509, 3.768, 19.621], [2.537, 9.271, 21.767], [6.042, 9.269, 21.765], [9.426, 0.837, 14.568], [4.29, 2.606, 21.288], [0.826, 3.971, 17.685], [6.042, 7.896, 23.235], [9.54, 7.895, 23.246], [7.801, 7.858, 21.284], [6.492, 8.415, 15.112], [2.538, 5.457, 23.296], [5.598, 1.294, 18.549], [4.29, -0.118, 21.479], [9.537, 4.015, 21.771], [7.789, 5.134, 21.476], [6.041, 0.204, 23.293], [9.913, 1.219, 18.106], [7.966, 8.071, 19.167], [4.289, 6.604, 22.867], [0.836, 2.511, 19.032], [0.782, 7.858, 21.284], [7.792, 2.608, 21.286], [0.709, 6.488, 17.658], [2.524, 6.655, 19.331], [5.899, 3.862, 19.578], [0.789, -0.115, 21.478], [2.536, 4.017, 21.774], [4.288, 5.131, 21.48], [2.671, -0.049, 16.936], [1.031, 0.563, 15.934], [6.041, 2.646, 23.241], [2.484, 9.148, 19.668], [7.792, -0.115, 21.475], [9.388, 3.625, 14.309], [9.657, 3.652, 19.625], [0.789, 2.606, 21.291], [2.536, 7.897, 23.235], [6.04, 5.456, 23.294], [7.792, 1.352, 22.869], [6.04, 4.018, 21.77], [6.063, 4.98, 17.631], [4.291, 7.856, 21.284], [0.873, 9.108, 17.47], [6.068, 8.76, 19.61], [7.859, 7.379, 15.907], [7.836, 3.942, 17.68], [9.608, 9.168, 19.679], [7.485, 6.564, 17.894], [7.791, 6.604, 22.866], [6.215, 5.767, 15.794], [9.535, 2.644, 23.245], [2.59, 5.23, 17.924], [0.977, 7.194, 15.758], [0.786, 6.605, 22.868], [3.957, 8.96, 17.368], [9.536, 5.452, 23.296], [9.54, 9.266, 21.769], [9.54, 0.201, 23.296], [0.787, 5.132, 21.48], [4.16, 8.034, 19.153], [2.221, 8.594, 15.117], [4.67, 6.419, 18.045], [9.849, -0.278, 16.686], [2.54, 2.646, 23.246], [0.789, 1.351, 22.873], [4.24, 6.317, 12.709], [9.544, 7.602, 13.483], [7.217, 2.222, 14.903], [0.789, 1.306, 10.547], [3.6, 0.606, 15.278], [8.799, 10.544, 11.446], [9.516, 6.626, 19.439], [9.33, 5.606, 16.154], [1.298, -0.032, 13.819], [5.235, 1.685, 14.077], [8.257, 9.031, 17.351], [4.448, 7.524, 15.524], [7.697, 2.017, 18.975], [9.736, 8.356, 15.353], [2.671, 6.022, 16.076], [6.778, 5.067, 14.187]]}, "run_times": ["melt and quench of 2 cells with the learned potential PET-MAD, 64 runs (160 atoms): 3,018 to 5,734 s each on 4 vCPUs (AMD EPYC, Intel Xeon).", "r²SCAN relaxation, 128 runs (160 atoms): 147 to 932 s each on 16 vCPUs (AMD EPYC, Intel Xeon).", "HSE06 single point, 4 runs (160 atoms): 391 to 880 s each on 16 vCPUs (AMD EPYC, Intel Xeon)."]}